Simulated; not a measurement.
{"formula": "AlB2", "space_group": "P6/mmm", "property": "barrier to an atom's migration", "of": {"atom": "B", "mechanism": "vacancy", "path": "the easiest that leads in all three directions"}, "method": {"name": "r²SCAN in a supercell, on paths from nudged elastic bands in the learned potential PET-MAD", "program": "The DFT code, with UPET 0.3.1 and ASE 3.30 for the paths"}, "notes": ["The barrier is the least energy, above the lowest form of one isolated vacancy, at which the hops that were found join into one network in three directions. The energy to make the vacancy, its binding to other defects, and zero-point motion are left out.", "The supercell has 81 atoms and repeats every 9.0 Å, with the crystal's lattice held. The vacancy is neutral, since the crystal is a metal.", "The potential's own figures and the size corrections come from structures that the learned potential PET-MAD relaxed and DFT didn't. The potential was trained on r²SCAN.", "Each energy has its own size correction, for the strain between the defect and its periodic copies, which the potential finds in a cell of 243 atoms.", "The search follows a limited number of forms and hops, and can miss a lower path.", "Fixed settings of the search for hops, unless a run says otherwise: BFGS relaxes the defect's forms to 0.015 eV/Å or for 150 steps, whichever comes first. Each hop is first relaxed halfway along, in up to 5 of the roomiest ways past the atoms in between. Only hops that may bear on a barrier, and a few more, get a band, by one of those ways. Another way gets one only if its middle lies below that band's top, so a lower way can be missed. A band starts with 5 to 9 images between its ends, and has springs of 1 eV/Å² and the improved tangent. FIRE moves it to 0.3 eV/Å or for 25 steps, and then, with its top image climbing and looser limits for the others, to 0.04 eV/Å or for 80 steps. A band that passes a resting place is split there. A top image that hasn't settled is then moved on its own, by BFGS. A hop is given up if its ends relax to other places, if over 0.12 eV/Å is left on its top image, or if an atom jumps over 2.2 Å between images. In a larger cell BFGS relaxes each form and saddle to 0.01 eV/Å or for 110 steps, with a saddle kept from moving along its band. Any band still running 120 minutes into the search is stopped, and so is any relaxation at 180 minutes.", "Fixed settings of DFT's correction of a hop: it takes up to 10 quasi-Newton steps, which start from the potential's force constants and move no atom over 0.2 Å. They end once the next is predicted to change the energy by under 0.02 eV, or 0.06 after the last that is allowed, and that change is added. A saddle whose first forces reach 0.15 eV/Å (rms) is also tested by a step off it, if any step is left."], "caution": "Some of these results are doubtful; see the notes after them.", "structure": {"cell": {"a": 2.993, "c": 3.269}, "sites": [["Al", "1a", 0, 0, 0], ["B", "2d", "1/3", "2/3", 0.5]], "relaxed_in": "r²SCAN", "starting_structure": "a calculated one from the Materials Project"}, "values": {"barrier_in_all_three_directions_eV": 4.61, "hops_calculated_in_DFT": [{"between": "two B sites", "length_Å": 3.27, "direction": "along c", "saddle_above_the_lowest_form_eV": 4.61}, {"between": "two B sites", "length_Å": 4.43, "direction": "along ⟨101⟩", "saddle_above_the_lowest_form_eV": 5.17}, {"between": "two B sites", "length_Å": 3.7, "saddle_above_the_lowest_form_eV": 5.23}], "neighbours_of_the_moving_atom": {"at_the_limiting_saddle": "2 B at 1.87 Å and 3 Al at 1.92 to 2.11 Å", "nearest_other_atom_there": "B at 2.76 Å", "nearest_B_there_had_they_not_moved": "2.05 Å", "nearest_B_when_it_is_on_its_lattice_site": "3 at 1.73 Å"}, "size_correction_in_the_barrier_eV": -0.56, "by_the_learned_potential_alone": {"barrier_in_all_three_directions_eV": 4.15, "energies_along_the_limiting_hop_without_size_correction_eV": [0.0, 1.25, 3.88, 4.71, 3.65, 1.09, 0.0], "limiting_hop_bows_by_Å": 0.5}}, "ground_state": {"method": "r²SCAN", "program": "dft", "energy_above_hull_meV_per_atom": 18, "magnetic_order": "none"}, "notes_on_the_results": {"notes": ["The path also needs 1 other kind of hop, with a lower saddle, which this calculation left to the potential.", "On the potential's vacancy and saddle, r²SCAN found forces of 0.25 eV/Å (rms). Relaxing them in r²SCAN moved atoms by up to 0.09 Å. That took 2 steps for the vacancy and 1 step for the saddle.", "Of 5 candidate hops, the potential has a finished band for each. With no correction for the cell's size, it has the limiting hop's top at 4.71 eV. The lowest hops that this calculation left to the potential are one of 1.73 Å along ⟨1 −1 0⟩, with its top at 1.62 eV; one of 3.46 Å along ⟨1 −1 0⟩, at 4.09 eV.", "The easiest path, which crosses the crystal in the ab plane, takes 1.92 eV, by a calculation that rests partly on structures which only the potential relaxed.", "The potential's own barrier is rough, as any over 3 eV is, since a potential learns few cells that are so squeezed.", "In the supercell the potential has 1.62 eV for the saddle that limits its own easiest path, and on the same structures, with no atom moved, a second potential, PET-OMat, has 1.27 eV."]}, "run_times": {"this_property": ["The learned potential PET-MAD, relaxations and nudged elastic bands for a vacancy's hops, then single points of the smaller cell in PET-OMat (80 atoms, at least 5 paths, minima and saddles relaxed again with 242 atoms): 17 min on 16 vCPUs (AMD EPYC).", "The learned potential PET-MAD, finite-difference Hessian to precondition DFT's steps, 4 runs (80 atoms): 46 to 87 s each on 4 vCPUs (AMD EPYC), summing to 4.2 min.", "r²SCAN single point, 14 runs (80 atoms, 5×5×5 k-mesh): 22 s to 2.0 min each on 16 vCPUs (AMD EPYC), summing to 14 min.", "Together these used 8.5 vCPU-hours."]}}